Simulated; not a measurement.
{"formula": "W7Mo", "space_group": "Im-3m", "property": "dilute substitutional solute", "of": {"solute": "Cu"}, "method": {"name": "r²SCAN supercell, relaxed in a fixed cell and corrected for its strain", "program": "dft", "known_error": "In pure non-magnetic metals, plain r²SCAN missed 22 measured heats of solution by 0.13 eV on average and up to 0.5, 32 changes of volume by 0.6 Å³ and up to 3.8, with transition metals' the worst, and 18 bindings with a vacancy by 0.07 eV and up to 0.2, and all three heats at saturation were 0.3 to 0.7 eV too high; no compound was checked."}, "notes": ["One atom of Cu took the place of one of W or Mo in a supercell of 64 atoms that repeats every 11.0 Å, and the atoms were relaxed in the fixed cell. Each of three unlike sites was calculated.", "No site between the atoms was calculated. Each relaxation kept its starting symmetry, so a lower form with less would have been missed. Zero-point motion and the entropy of vibrations are left out.", "An element's sites are numbered in the order in which the structure lists them.", "The values leave out spin–orbit coupling."], "values": {"replaces": "W", "site": ["W", "8c", 0.25, 0.25, 0.25], "heat_of_solution_from_its_element_eV": 1.46, "chemical_potential_of_the_replaced_atom_for_that_heat_from_its_element_eV": 0.0, "heat_of_solution_at_saturation_eV": 1.46, "change_of_volume_Å3_per_solute_atom": -3.1, "strongest_binding_with_a_neighbouring_vacancy_eV": 0.09, "that_vacancy_is_of": "W"}, "structure": {"cell": {"a": 6.336}, "sites": [["W", "6b", 0, 0.5, 0.5], ["W", "8c", 0.25, 0.25, 0.25], ["Mo", "2a", 0, 0, 0]], "relaxed_in": "r²SCAN", "starting_structure": "an ordered model of a disordered alloy, made by putting other elements into a structure from the Materials Project or the Crystallography Open Database and relaxing it with the learned potential PET-OMat"}, "ground_state": {"method": "r²SCAN", "program": "dft", "energy_above_hull_meV_per_atom": 8, "magnetic_order": "none"}, "notes_on_the_results": {"notes": ["Its heat of solution on W2 is 1.46 eV, counted from fcc Cu (space group Fm-3m). That is for the growth of the host that favours the solute most, with a chemical potential, counted from the element at 0 K, of 0.00 eV for W, in equilibrium with solid WMo from OQMD. It would be 1.47 eV on Mo and 1.51 eV on W1, in the growth that favours each. None of the compounds of Cu that were calculated would form first in that growth, so the heat at saturation is the same. The higher that is, the less dissolves.", "Relaxing moves the nearest atoms: 12 W by 0.02 Å inwards on average; 2 Mo by 0.01 Å outwards on average. By the cell's stress and the host's bulk modulus, each atom of Cu would shrink the crystal by 3.1 Å³, or 20% of a mean atom's volume. The Cu has next to no moment.", "Its binding energy with a vacancy of W1 at 2.74 Å is 0.09 eV, so they attract. There the Cu, which is on W2, moves 0.11 Å towards the empty site. With other neighbours it is 0.06 eV for Mo at 2.74 Å and −0.22 eV for W2 at 3.17 Å. Each is counted from the solute and the vacancy in cells of their own, with every cell corrected for its strain. A lone vacancy takes 3.47 eV on Mo, 3.48 eV on W2 and 3.54 eV on W1, in the growth for which the heat of solution is given.", "The remaining notes are on the crystal's structure and ground state.", "The crystal lies 8 meV per atom above another structure of this formula, one from Alexandria in space group R-3m."]}, "run_times": {"this_property": ["Choice of a supercell: 2 s on 16 vCPUs (AMD EPYC).", "r²SCAN single point, 7 runs: from 11 s (8 atoms, 12×12×12 k-mesh) to 16 min (64 atoms, 6×6×6 k-mesh) on 4 vCPUs, summing to 26 min.", "r²SCAN single point, 2 runs (64 atoms): 4 s (3×3×3 k-mesh, spin-polarised) and 5 s (6×6×6 k-mesh) on one H100 GPU.", "r²SCAN single point, 15 runs (63 atoms): from 42 s (3×3×3 k-mesh, spin-polarised) to 6.9 min (6×6×6 k-mesh) on 16 vCPUs (AMD EPYC), summing to 40 min.", "r²SCAN relaxation in a fixed cell, 4 runs (64 atoms, 3×3×3 k-mesh): from 50 s (3 steps) to 98 s (4 steps) on 4 vCPUs, summing to 5.4 min.", "r²SCAN relaxation in a fixed cell (64 atoms, 3×3×3 k-mesh, 5 steps): 4 s on one H100 GPU.", "r²SCAN relaxation in a fixed cell, 13 runs (3×3×3 k-mesh): from 25 s (64 atoms, 4 steps) to 3.3 min (63 atoms, 6 steps) on 16 vCPUs (AMD EPYC), summing to 15 min.", "Together these used 17 vCPU-hours and 13 s of an H100.", "Its runs, timed or not, include those on the perfect crystal, but not any shared ones behind its elements' energies and its competing phases."]}}